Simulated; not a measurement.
{"formula": "Ca3SiO5", "space_group": "P6_3mc", "property": "piezoelectric response", "method": {"name": "r²SCAN, from the Berry phases and stresses of strained cells, the Born charges and the vibrations at Γ, at 0 K", "program": "dft", "known_error": "In our tests of r²SCAN on three crystals like wurtzite, d₃₃ was 2 to 20% from the measured one, and a soft crystal's coefficients, or those whose electrons' and atoms' parts largely cancel, can be much further off."}, "notes": ["The coefficients are the independent ones of one domain, in Voigt's notation, with x along a and y in the plane of a and b. e is for a held strain, and d for a free crystal. Both change sign in the inverted crystal.", "The remaining notes are on the crystal's structure and ground state.", "The gap in r²SCAN is typically 20 to 30% too narrow, by our tests."], "structure": {"cell": {"a": 7.193, "c": 5.464}, "sites": [["Ca", "6c", 0.1511, 0.8489, 0], ["Si", "2b", "1/3", "2/3", 0.464], ["O", "2a", 0, 0, 0.2573], ["O", "2b", "1/3", "2/3", 0.161], ["O", "6c", 0.2095, 0.7905, 0.5631]], "relaxed_in": "r²SCAN", "starting_structure": "a calculated one from the Materials Project"}, "values": {"largest_longitudinal_e_C_per_m2": 0.94, "largest_longitudinal_d_pC_per_N": 10.4, "largest_shear_d_pC_per_N": 12.0, "size_of_hydrostatic_d_pC_per_N": 1.9, "largest_longitudinal_g_mV_m_per_N": 76.3, "largest_thickness_coupling_k2_percent": 4.9, "largest_shear_thickness_coupling_k2_percent": 7.1, "largest_clamped_film_e31f_C_per_m2": 1.02, "largest_harvesting_figure_GPa": 8.2, "e_C_per_m2": {"e15": 0.18, "e31": 0.61, "e33": -0.94}, "d_pC_per_N": {"d15": 3.6, "d31": 4.2, "d33": -10.4}, "elastic_constants_GPa": {"C11": 211, "C12": 82.1, "C13": 61.3, "C33": 141, "C44": 49.7}}, "ground_state": {"method": "r²SCAN", "program": "dft", "energy_above_hull_meV_per_atom": 28, "magnetic_order": "none"}, "notes_on_the_results": {"notes": ["The longitudinal e is largest in size along c, at −0.94 C/m². Of that, +0.28 comes from the electrons with the atoms held, and −1.22 from the atoms' shifts, to which the vibration at 159 cm⁻¹ (46% O, 39% Ca and 15% Si, by kinetic energy) gives −0.89.", "A plate's most nearly longitudinal thickness vibration has a coupling k² of up to 4.9%, with the plate's normal along c. Along it, the static permittivity with the cell held is 13.7, and the stiffness against stretching is 141 GPa. A shear thickness vibration's k² is up to 7.1%, with the normal along any direction 33° from c. Its motion is along (x, y, z) = (0.77, 0.00, −0.64) if the normal lies between x and z, with an e of 0.66 C/m² in size and a stiffness at zero field of 54.4 GPa. The static permittivity along that normal is 12.0.", "In a film that its substrate holds in the plane, the transverse coefficient e₃₁,f, which is the charge on its faces for a stretch in the plane, is up to 1.02 C/m² in size, with the film's normal along c. With that normal, e₃₁,f is +1.02 C/m² for any stretch in the plane. Of the +1.02, −0.27 comes from the electrons with the atoms held, and +1.29 from the atoms' shifts, to which the vibration at 159 cm⁻¹ (46% O, 39% Ca and 15% Si, by kinetic energy) gives +1.00. The harvesting figure e₃₁,f²/ε is up to 8.2 GPa, with the normal along c, where the film's relative permittivity is 14.4.", "In size, the largest longitudinal d is 10.4 pC/N, along c. The largest voltage coefficient g of a plate with electrodes on its faces, which is d over the free crystal's permittivity, both along its normal, is 76.3 mV m/N, along c. The largest shear coefficient of any cut is 12.0 pC/N in size, with the field along any direction 33° from c, and the shear in a plane that contains the field. The hydrostatic coefficient, which is the polarisation that an equal pressure on all sides gives, is 1.9 pC/N in size. For a field along the polar axis, in whichever sense gives the larger result, the least of the three principal strain coefficients is −4.2 pC/N.", "The remaining notes are on the crystal's structure and ground state.", "Another structure of this formula, one from the Materials Project in space group P-1, lies 12 meV per atom below the crystal."]}, "run_times": {"this_property": ["r²SCAN DFPT Γ-point phonons, permittivity and Born charges with their ground state (18 atoms, 80 k-points, further k-points of its own for the field's response): 43 s on 16 vCPUs (AMD EPYC).", "r²SCAN single point with Berry-phase polarisation, 5 runs (18 atoms, 80 k-points): 12 to 22 s each on 4 vCPUs (AMD EPYC), summing to 82 s.", "Together these used 17 vCPU-minutes."]}}